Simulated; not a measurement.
{"formula": "SrCu5P2", "space_group": "Immm", "property": "relaxed structure and formation energy", "method": {"name": "r²SCAN", "program": "dft", "known_error": "On compounds other than oxides and halides in our tests, it missed measured formation enthalpies by 0.06 eV per atom and volumes by 1.6% on average. Its competing phases and elements may have used any of our builds. Put on one zero, their energies agreed within 0.13 meV per atom in nine of ten, but about one magnetic run in fifty ended in another state."}, "notes": ["A learned potential took the relaxation's first steps, and DFT finished it. No distortion of lower symmetry was looked for, except any that an order of spins or orbitals brings, so the crystal may be unstable against one.", "The hull is built from a list of measured and predicted phases of these elements, in the same method. Most of those were relaxed by a learned potential and then loosely by DFT, which in a few left the potential's cell as it was.", "In our tests the cohesive energies of 22 transition metals missed by 0.4 eV per atom on average, and a compound carries its elements' errors in proportion.", "The states at the Fermi level are averaged over about 0.1 eV.", "A label such as Cu1 counts that element's sites, in the structure's order.", "The formation energy is relative to fcc Sr (ferromagnetic in r²SCAN, unlike the real metal; the moments lower that metal by about 8 meV per Sr atom), fcc Cu and black P (measured enthalpies usually start from red P or else from white P, which lies higher).", "Our list of phases has no other structure of this formula, so none was compared."], "structure": {"cell": {"a": 3.942, "b": 6.665, "c": 9.112}, "sites": [["Sr", "2a", 0, 0, 0], ["Cu", "2d", 0.5, 0, 0.5], ["Cu", "8l", 0, 0.181, 0.349], ["P", "4j", 0.5, 0, 0.253]], "relaxed_in": "r²SCAN", "before_relaxation": {"source": "a calculated one from the Alexandria database", "space_group": "Immm", "cell": {"a": 3.959, "b": 6.744, "c": 9.174}, "sites": [["Sr", "2a", 0, 0, 0], ["Cu", "2d", 0.5, 0, 0.5], ["Cu", "8l", 0, 0.1824, 0.3482], ["P", "4j", 0.5, 0, 0.2526]]}}, "values": {"formation_energy_eV_per_atom": -0.361, "energy_above_hull_meV_per_atom": 57, "cohesive_energy_eV_per_atom": 3.87, "band_gap_eV": 0.0, "states_at_fermi_level_per_eV_per_atom": 0.29, "unenhanced_sommerfeld_coefficient_mJ_per_K2_per_mol_of_atoms": 0.69, "density_g_per_cm3": 6.48, "volume_Å3_per_atom": 14.96, "magnetic_order": "none", "dimensions_of_bonding": 3, "is_polar": false, "nearest_neighbours_Å": {"Cu–P": 2.25, "Sr–P": 3.03}, "neighbours": {"Sr": "4 P at 3.03 Å [SrP₄ square, angles 81 to 99°]", "Cu1": "2 P at 2.25 Å (180° apart) and 8 Cu at 2.69 Å", "Cu2": "3 P (1 at 2.32 and 2 at 2.47 Å) and 6 Cu at 2.41 to 2.83 Å", "P": "7 Cu (1 at 2.25, 2 at 2.32 and 4 at 2.47 Å) and 2 Sr at 3.03 Å"}, "shortest_distances_of_other_pairs_Å": {"Sr–Cu": 3.21, "Sr–Sr": 3.94}, "lowest_mixture_of_other_formulas": [{"formula": "SrCu10P4", "space_group": "C2/m", "share_of_atoms": 0.625, "formation_energy_eV_per_atom": -0.285, "structure_is_by_analogy": true}, {"formula": "SrCuP", "space_group": "P6_3/mmc", "share_of_atoms": 0.25, "formation_energy_eV_per_atom": -0.958, "structure_is_from": "the Materials Project"}, {"formula": "Cu", "share_of_atoms": 0.125}], "energy_above_that_mixture_meV_per_atom": 57}, "notes_on_the_results": {"notes": ["Through its 4 P, Sr shares edges with 2 Sr and 4 Cu, and corners with 20 Cu. Through its 2 P, Cu1 shares corners with 4 Sr and 12 Cu (Cu–P–Cu 69 to 114°). Through its 3 P, Cu2 shares edges with 1 Sr and 3 Cu, and corners with 4 Sr and 12 Cu (Cu–P–Cu 69 to 139°).", "The relaxed crystal is itself among the listed phases, one from Alexandria.", "No lower state came from starting with parallel spins."]}, "run_times": {"relaxation_and_ground_state": ["The learned potential PET-MAD, first guess at the structure, which DFT may not use (8 atoms): 18 s on 4 vCPUs (AMD EPYC).", "r²SCAN single point, 5 runs (8 atoms): from 6 s to 15 s (both of those: 288 k-points, spin-polarised, light settings) on 4 vCPUs (AMD EPYC), summing to 50 s.", "r²SCAN relaxation (8 atoms, 320 k-points, 6 steps): 10 s on 16 vCPUs (AMD EPYC).", "r²SCAN single point with band energies (8 atoms, 360 k-points, bands at 286 k-points): 11 s on 16 vCPUs (AMD EPYC).", "Together these used 10 vCPU-minutes."]}}